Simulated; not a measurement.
{"formula": "TiGeO4", "space_group": "P2_1/c", "property": "relaxed structure and formation energy", "method": {"name": "r²SCAN", "program": "dft", "known_error": "On oxides and halides in our tests, it missed measured formation enthalpies by 0.07 eV per atom and volumes by 1% on average. Its competing phases and elements may have used one too. Put on one zero, their energies agreed within 0.13 meV per atom in nine of ten, but about one magnetic run in fifty ended in another state."}, "notes": ["A learned potential took the relaxation's first steps, and DFT finished it. No distortion of lower symmetry was looked for, except any that an order of spins or orbitals brings, so the crystal may be unstable against one.", "The hull is built from a list of measured and predicted phases of these elements, in the same method. Most of those were relaxed by a learned potential and then loosely by DFT, which in a few left the potential's cell as it was.", "In our tests the cohesive energies of 22 transition metals missed by 0.4 eV per atom on average, and a compound carries its elements' errors in proportion.", "A label such as O1 counts that element's sites, in the structure's order.", "The formation energy is relative to ω-Ti (lower in r²SCAN than its usual form), diamond Ge and O₂ molecules.", "The gap in r²SCAN is typically 20 to 30% too narrow, by our tests."], "values": {"formation_energy_eV_per_atom": -2.526, "energy_above_hull_meV_per_atom": 46, "cohesive_energy_eV_per_atom": 5.85, "band_gap_eV": 1.95, "gap_is_direct": true, "least_direct_gap_eV": 1.95, "density_g_per_cm3": 5.18, "volume_Å3_per_atom": 9.86, "magnetic_order": "none", "dimensions_of_bonding": 3, "is_polar": false, "nearest_neighbours_Å": {"Ge–O": 1.87, "Ti–O": 1.94}, "neighbours": {"Ti": "6 O (2 at 1.94, 2 at 1.96 and 2 at 1.97 Å) [TiO₆ octahedron, angles 79 to 101°]", "Ge": "6 O (2 at 1.87 and 4 at 1.91 Å) [GeO₆ octahedron, angles 82 to 98°]", "O1": "1 Ge at 1.87 Å and 2 Ti at 1.94 and 1.96 Å", "O2": "2 Ge at 1.91 Å and 1 Ti at 1.97 Å"}, "shortest_distances_of_other_pairs_Å": {"Ti–Ge": 2.94, "Ti–Ti": 3.49, "Ge–Ge": 3.49}, "lowest_mixture_of_other_formulas": [{"formula": "GeO2", "space_group": "P4_2/mnm", "share_of_atoms": 0.5, "formation_energy_eV_per_atom": -1.818, "structure_is_from": "the Materials Project"}, {"formula": "TiO2", "space_group": "I4_1/amd", "share_of_atoms": 0.5, "formation_energy_eV_per_atom": -3.326, "structure_is_from": "the Materials Project"}], "energy_above_that_mixture_meV_per_atom": 46}, "structure": {"cell": {"a": 5.373, "b": 4.492, "c": 5.347, "beta": 113.47}, "sites": [["Ti", "2a", 0, 0, 0], ["Ge", "2d", 0.5, 0, 0.5], ["O", "4e", 0.1603, 0.1864, 0.3554], ["O", "4e", 0.3534, 0.7023, 0.6571]], "relaxed_in": "r²SCAN", "before_relaxation": {"source": "a calculated one from the Alexandria database", "space_group": "P2_1/c", "cell": {"a": 5.442, "b": 4.549, "c": 5.419, "beta": 113.62}, "sites": [["Ti", "2a", 0, 0, 0], ["Ge", "2d", 0.5, 0, 0.5], ["O", "4e", 0.1597, 0.1869, 0.3534], ["O", "4e", 0.3515, 0.7016, 0.6561]]}}, "notes_on_the_results": {"notes": ["Through its 6 O, Ti shares edges with 2 Ge, and corners with 4 Ti (Ti–O–Ti 127°) and 4 Ge. Through its 6 O, Ge shares edges with 2 Ti, and corners with 4 Ti and 4 Ge (Ge–O–Ge 132°).", "The TiO₂ in the mixture lies 14 meV per atom below its usual form, which is in space group P4_2/mnm (COD 9001681).", "Another structure of this formula, one from Alexandria in space group I-4m2, lies 11 meV per atom above the crystal.", "No moments survive from a start with parallel spins.", "The band gap is direct, at Γ."]}, "run_times": {"relaxation_and_ground_state": ["The learned potential PET-MAD, first guess at the structure, which DFT may not use (12 atoms): 9 s on 4 vCPUs (Intel Xeon).", "r²SCAN single point, 2 runs (12 atoms): 10 s (72 k-points, spin-polarised) and 14 s (350 k-points) on 4 vCPUs (AMD EPYC).", "r²SCAN relaxation (12 atoms, 72 k-points, 5 steps): 12 s on 4 vCPUs (AMD EPYC).", "r²SCAN single point with band energies (12 atoms, 72 k-points, bands at 155 k-points): 8 s on 16 vCPUs (AMD EPYC).", "r²SCAN single point with band energies (12 atoms, 72 k-points, bands at 5 k-points): 5 s on 4 vCPUs (AMD EPYC).", "Together these used 5.5 vCPU-minutes."]}}